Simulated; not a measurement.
{"material": "amorphous SiO₂/largely crystalline HfO₂ with an oxide layer of 75% Be and 25% Ga", "family": "dipole layers between amorphous silica and largely crystalline hafnia", "design": {"dopant": "Ga", "codopant": "Be", "share": 75}, "added_cations_1e14_per_cm2": {"Be": 5.44, "Ga": 1.81}, "method": "Learned potentials made this structure. NEP89 quenched the two films, and PET-MAD relaxed them, and then, with every mass set to 25 u, melted the middle of the stack at 5000 K, held it at 3200 K for 4.5 ps, cooled it to 1400 K in 9 ps and then to 100 K, and relaxed it. r²SCAN at 500 eV (PAW, Γ point, dipole correction) then relaxed it for up to 12 steps, towards 0.12 eV/Å. Atoms tagged 0 stayed where the potentials put them, and those tagged 2 moved as one body. The undoped stacks' and crystalline oxides' values were calculated beforehand in the DFT code, with the same PAW files. A threshold shift is the vacuum step of a blank, which is the same stack with a layer of HfO₂, less this stack's.", "check_against_measurements": "This method missed its check: for six elements, differences between mean shifts were 0.32 V off, where 0.25 was allowed and predicting no change gives 0.44. That supports a large change's direction, and not its size. The other quantities are unchecked. No measured shift was compared for Be. No measured shift was compared for Ga.", "limits": "There is no silicon channel, gate metal or fixed charge, and the layer was put at the interface by hand. The potentials have no explicit long-range electrostatics. PET-MAD's energies favour large dipoles more than r²SCAN's do, so it probably exaggerates differences between layers. The slab's free faces can set its gap. The melt's height is fixed by an assumed volume for each oxide, which the added thickness mostly repeats.", "note": "This is one small glass. Its step scatters from glass to glass by 0.6 to 1.2 V, depending on the layer, so only the mean of many is a prediction. A state's shares are as the DFT code divides it among the atoms, and another division would give other shares.", "zero_of_the_shifts": "The blank only adds HfO₂ to HfO₂, which should shift nothing, yet its vacuum step lies 0.26 ± 0.05 V from that of the stack with no layer, for an unknown cause. So the zero of these shifts is unsure by about that much, and those from the blank were mostly more negative than the measured ones.", "threshold_shift_of_all_cells_V": {"mean": 0.144, "standard_error": 0.078, "cells": 127, "mean_from_the_stack_with_no_layer": 0.412}, "r2SCAN": {"vacuum_step_hafnia_less_silica_eV": 0.367, "slab_gap_eV": 3.609, "highest_filled_state_shares": {"O": 0.96, "Si": 0.0, "Hf": 0.04, "Ga": 0.0, "Be": 0.0}, "lowest_empty_state_shares": {"O": 0.59, "Si": 0.12, "Hf": 0.24, "Ga": 0.03, "Be": 0.02}, "threshold_shift_V": -1.795, "largest_force_left_eV_per_angstrom": 0.107, "dopants": {"Be": {"effective_coordination_number": 3.54, "oxygen_bond_angstrom": 1.616, "share_of_its_oxygens_on_Si": 0.56, "share_of_its_oxygens_on_Hf": 0.56}, "Ga": {"effective_coordination_number": 4.15, "oxygen_bond_angstrom": 1.867, "share_of_its_oxygens_on_Si": 0.33, "share_of_its_oxygens_on_Hf": 0.78}}, "Si_O_Si_bridges": 42, "oxygens_on_one_Si": 12, "O_O_bonds": 0}, "structure_from_the_learned_potentials": {"cell_angstrom": [10.5, 10.5, 28.0], "elements": "O Si Si Si O O O Si O O O Si Si O Si O Si Si Si O Si O O Si O O O Si Si O O O O O Si O O Si O O Si O O O O Si O O Si O O O O Si O Si O O O Si Si O O Si O O O O O O O O O O O O O O O Hf O O O Hf O O O Hf O O Hf O Hf O O O O Hf O O O Hf O O Hf O O Hf Hf Hf O O O Hf O Hf O O O O O Hf Hf Hf Hf O O O Hf Hf O O Hf O O O Hf Hf Hf O Hf O O O Ga Be O O O O Be O Be O Be Ga Be O O Be O", "tags": "00111100000110111001000110100110001110100111110011010100111110001101111012212111111212121221211121122221122121122121221212122111122212221121222111111111111111111", "positions_angstrom": [[3.377, 3.662, 5.998], [4.443, 4.417, 6.982], [7.094, 6.388, 9.206], [4.787, 0.78, 12.707], [5.016, 3.202, 10.737], [0.757, 4.784, 12.101], [4.053, 10.207, 8.447], [3.452, 9.07, 7.444], [10.32, 10.194, 5.812], [0.429, 7.787, 7.095], [9.6, 4.135, 7.309], [5.058, 8.364, 12.271], [4.844, 10.096, 9.95], [0.727, 4.237, 5.354], [6.219, 4.137, 11.312], [4.425, 0.698, 11.091], [3.996, 5.579, 12.557], [1.226, 7.245, 8.443], [0.24, 4.218, 8.428], [3.694, 1.656, 13.512], [5.361, 7.169, 6.926], [0.87, 9.965, 8.266], [9.397, 2.346, 5.321], [9.617, 7.727, 10.732], [0.504, 0.843, 10.376], [4.699, 8.564, 6.54], [8.508, 0.985, 11.365], [9.644, 3.925, 5.722], [10.428, 0.563, 8.942], [4.114, 7.175, 12.839], [8.926, 10.4, 9.032], [4.219, 6.012, 6.859], [7.773, 5.666, 7.954], [6.551, 6.678, 5.934], [10.164, 0.938, 11.772], [2.293, 3.2, 10.506], [10.294, 3.671, 9.869], [0.819, 9.331, 6.766], [6.239, 1.393, 13.193], [2.749, 7.837, 8.281], [1.814, 3.294, 6.201], [8.402, 6.942, 9.994], [0.185, 2.404, 12.182], [4.792, 9.699, 13.154], [0.355, 5.495, 14.239], [2.738, 1.799, 14.829], [6.019, 4.172, 6.589], [0.948, 5.666, 8.539], [8.034, 10.249, 10.327], [6.492, 10.257, 9.905], [9.992, 1.498, 7.688], [0.097, 10.359, 12.833], [1.41, 1.772, 5.79], [3.704, 3.919, 10.092], [2.364, 9.515, 6.316], [7.235, 5.285, 6.444], [6.481, 6.38, 14.492], [3.598, 5.315, 10.992], [0.428, 7.811, 9.783], [0.807, 3.513, 11.139], [7.541, 7.135, 13.522], [4.112, 3.984, 8.506], [5.928, 7.349, 8.454], [10.37, 1.303, 6.107], [8.297, 5.757, 13.043], [1.513, 2.905, 14.504], [1.483, 3.366, 7.799], [8.786, 9.074, 11.144], [4.645, 8.66, 10.714], [10.167, 7.307, 12.23], [5.518, 4.854, 12.684], [8.346, 4.826, 5.328], [7.887, 9.326, 18.271], [3.274, 5.425, 20.862], [10.273, 0.174, 20.859], [8.509, 1.341, 18.98], [6.772, 7.952, 20.672], [4.809, 6.746, 18.941], [1.83, 0.445, 14.952], [3.414, 8.511, 18.645], [1.128, 5.752, 16.588], [9.075, 5.868, 16.305], [4.335, 6.178, 16.05], [10.274, 3.951, 22.247], [0.334, 1.022, 16.947], [8.522, 2.658, 22.619], [2.915, 5.151, 13.696], [1.523, 1.288, 21.141], [1.501, 1.904, 19.054], [5.022, 7.91, 22.627], [3.274, 3.95, 22.244], [9.919, 9.97, 15.255], [5.025, 1.287, 21.141], [9.116, 2.632, 16.137], [1.603, 6.872, 19.039], [1.293, 8.179, 14.676], [3.272, 2.699, 20.658], [6.7, 7.654, 18.543], [5.279, 9.249, 18.474], [1.527, 5.098, 22.678], [3.273, 0.172, 20.856], [8.523, 6.543, 21.159], [1.522, 2.657, 22.612], [6.419, 5.345, 10.24], [10.365, 6.455, 18.214], [8.524, 10.354, 22.675], [10.274, 5.427, 20.866], [7.986, 4.288, 16.931], [10.272, 9.207, 22.254], [8.437, 8.954, 16.344], [6.769, 7.821, 16.5], [5.023, 2.656, 22.613], [10.266, 2.703, 20.66], [10.371, 1.481, 14.982], [5.024, 5.096, 22.677], [1.272, 9.59, 16.48], [10.264, 7.954, 20.672], [8.521, 7.911, 22.634], [2.725, 8.068, 16.756], [6.772, 2.7, 20.659], [6.762, 2.448, 17.138], [8.523, 1.29, 21.144], [6.759, 0.6, 18.213], [5.026, 6.539, 21.155], [6.775, 3.95, 22.247], [7.25, 0.134, 16.168], [2.49, 10.173, 18.04], [8.658, 1.703, 13.811], [2.423, 6.619, 15.377], [3.273, 9.206, 22.25], [6.775, 5.426, 20.864], [1.524, 10.353, 22.672], [10.158, 2.303, 18.418], [5.022, 10.352, 22.673], [1.521, 7.911, 22.626], [8.525, 5.098, 22.679], [7.177, 1.929, 15.174], [3.331, 2.071, 18.257], [6.774, 9.205, 22.253], [9.634, 4.231, 18.22], [1.524, 6.54, 21.155], [6.774, 0.172, 20.859], [3.271, 7.95, 20.67], [8.475, 6.682, 18.995], [4.591, 5.33, 17.711], [5.956, 6.554, 15.949], [10.264, 8.295, 17.219], [6.422, 5.498, 17.335], [7.111, 3.926, 14.969], [3.534, 1.984, 16.205], [1.412, 4.458, 13.637], [6.616, 7.904, 12.399], [10.05, 5.773, 12.879], [7.46, 3.332, 11.829], [10.393, 5.589, 15.645], [10.317, 8.722, 13.684], [7.671, 1.943, 12.487], [3.626, 3.958, 18.144], [8.539, 8.173, 14.269], [6.931, 4.965, 13.862], [5.016, 1.311, 18.988]]}, "structure_after_r2SCAN": {"cell_angstrom": [10.5, 10.5, 28.0], "elements": "O Si Si Si O O O Si O O O Si Si O Si O Si Si Si O Si O O Si O O O Si Si O O O O O Si O O Si O O Si O O O O Si O O Si O O O O Si O Si O O O Si Si O O Si O O O O O O O O O O O O O O O Hf O O O Hf O O O Hf O O Hf O Hf O O O O Hf O O O Hf O O Hf O O Hf Hf Hf O O O Hf O Hf O O O O O Hf Hf Hf Hf O O O Hf Hf O O Hf O O O Hf Hf Hf O Hf O O O Ga Be O O O O Be O Be O Be Ga Be O O Be O", "tags": "00111100000110111001000110100110001110100111110011010100111110001101111012212111111212121221211121122221122121122121221212122111122212221121222111111111111111111", "positions_angstrom": [[3.377, 3.662, 5.998], [4.443, 4.417, 6.982], [7.092, 6.405, 9.2], [4.669, 0.941, 12.645], [4.929, 3.305, 10.791], [0.634, 4.906, 12.081], [4.053, 10.207, 8.447], [3.452, 9.07, 7.444], [10.32, 10.194, 5.812], [0.429, 7.787, 7.095], [9.6, 4.135, 7.309], [4.946, 8.524, 12.247], [4.81, 10.186, 9.934], [0.727, 4.237, 5.354], [6.146, 4.242, 11.324], [4.36, 0.821, 11.018], [3.897, 5.732, 12.519], [1.226, 7.245, 8.443], [0.24, 4.218, 8.428], [3.543, 1.822, 13.406], [5.361, 7.169, 6.926], [0.87, 9.965, 8.266], [9.397, 2.346, 5.321], [9.582, 7.786, 10.712], [0.484, 0.964, 10.343], [4.699, 8.564, 6.54], [8.454, 1.07, 11.321], [9.644, 3.925, 5.722], [10.428, 0.563, 8.942], [4.012, 7.326, 12.79], [8.924, 10.414, 9.028], [4.219, 6.012, 6.859], [7.773, 5.666, 7.954], [6.551, 6.678, 5.934], [10.109, 1.043, 11.722], [2.225, 3.324, 10.514], [10.237, 3.718, 9.859], [0.819, 9.331, 6.766], [6.115, 1.557, 13.116], [2.749, 7.837, 8.281], [1.814, 3.294, 6.201], [8.398, 6.956, 9.975], [0.12, 2.496, 12.17], [4.653, 9.865, 13.112], [0.237, 5.672, 14.219], [2.602, 2.02, 14.736], [6.019, 4.172, 6.589], [0.948, 5.666, 8.539], [7.992, 10.314, 10.305], [6.454, 10.343, 9.874], [9.992, 1.498, 7.688], [0.054, 10.407, 12.688], [1.41, 1.772, 5.79], [3.649, 4.016, 10.095], [2.364, 9.515, 6.316], [7.235, 5.285, 6.444], [6.336, 6.647, 14.431], [3.536, 5.443, 10.941], [0.4, 7.828, 9.76], [0.734, 3.623, 11.148], [7.428, 7.354, 13.467], [4.112, 3.984, 8.506], [5.928, 7.349, 8.454], [10.37, 1.303, 6.107], [8.165, 5.964, 13.005], [1.396, 3.148, 14.435], [1.483, 3.366, 7.799], [8.704, 9.111, 11.1], [4.56, 8.77, 10.684], [10.11, 7.414, 12.212], [5.435, 5.017, 12.66], [8.346, 4.826, 5.328], [7.692, 9.66, 18.189], [3.038, 5.848, 20.767], [10.036, 0.597, 20.764], [8.275, 1.706, 18.894], [6.536, 8.375, 20.576], [4.585, 7.109, 18.837], [1.651, 0.704, 14.885], [3.215, 8.879, 18.558], [0.935, 6.046, 16.567], [8.878, 6.144, 16.19], [4.172, 6.498, 15.96], [10.038, 4.374, 22.152], [0.109, 1.29, 16.889], [8.286, 3.08, 22.524], [2.803, 5.319, 13.639], [1.287, 1.71, 21.046], [1.286, 2.269, 18.949], [4.786, 8.332, 22.532], [3.038, 4.372, 22.149], [9.759, 10.251, 15.15], [4.789, 1.709, 21.046], [8.936, 2.936, 16.071], [1.372, 7.26, 18.958], [1.14, 8.403, 14.618], [3.036, 3.121, 20.563], [6.498, 8.008, 18.459], [5.082, 9.618, 18.368], [1.291, 5.52, 22.583], [3.037, 0.594, 20.76], [8.287, 6.966, 21.064], [1.286, 3.08, 22.517], [6.361, 5.404, 10.217], [10.153, 6.76, 18.162], [8.287, 10.777, 22.58], [10.038, 5.85, 20.771], [7.78, 4.602, 16.859], [10.036, 9.629, 22.159], [8.247, 9.276, 16.271], [6.596, 8.134, 16.408], [4.787, 3.079, 22.518], [10.03, 3.125, 20.565], [10.212, 1.773, 14.957], [4.788, 5.519, 22.582], [1.075, 9.86, 16.411], [10.028, 8.376, 20.577], [8.284, 8.334, 22.538], [2.526, 8.354, 16.698], [6.536, 3.123, 20.564], [6.558, 2.754, 17.043], [8.286, 1.713, 21.049], [6.534, 0.927, 18.146], [4.789, 6.961, 21.06], [6.538, 4.372, 22.152], [7.057, 0.439, 16.096], [2.304, 10.529, 17.92], [8.531, 1.883, 13.759], [2.246, 6.874, 15.35], [3.037, 9.628, 22.155], [6.539, 5.848, 20.768], [1.288, 10.775, 22.577], [9.938, 2.63, 18.343], [4.786, 10.775, 22.578], [1.284, 8.333, 22.53], [8.289, 5.521, 22.584], [7.022, 2.208, 15.117], [3.112, 2.403, 18.144], [6.537, 9.627, 22.158], [9.44, 4.562, 18.135], [1.287, 6.962, 21.06], [6.538, 0.595, 20.764], [3.035, 8.373, 20.575], [8.254, 7.032, 18.897], [4.387, 5.661, 17.646], [5.786, 6.858, 15.879], [10.053, 8.586, 17.125], [6.218, 5.821, 17.265], [6.937, 4.196, 14.909], [3.408, 2.234, 16.096], [1.308, 4.646, 13.62], [6.513, 8.112, 12.333], [9.931, 5.932, 12.871], [7.405, 3.441, 11.79], [10.228, 5.836, 15.61], [10.174, 8.906, 13.643], [7.581, 2.056, 12.454], [3.342, 4.302, 17.942], [8.412, 8.41, 14.194], [6.767, 5.229, 13.827], [4.798, 1.698, 18.889]]}, "run_times": ["melt and quench of 2 cells with the learned potential PET-MAD, 64 runs (161 atoms): 1,880 to 5,848 s each on 4 vCPUs (AMD EPYC, Intel Xeon).", "r²SCAN relaxation, 127 runs (161 atoms): 128 to 845 s each on 16 vCPUs (AMD EPYC, Intel Xeon).", "HSE06 single point, 4 runs (161 atoms): 317 to 617 s each on 16 vCPUs (AMD EPYC)."]}